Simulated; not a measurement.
{"formula": "LaRh4Zn8", "space_group": "I4/mmm", "property": "relaxed structure and formation energy", "method": {"name": "r²SCAN", "program": "dft", "known_error": "On alloys and other crystals with few anions or none in our tests, it missed measured formation enthalpies by 0.05 eV per atom and volumes by 1.5% on average. Its competing phases and elements may have used any of our builds. Put on one zero, their energies agreed within 0.13 meV per atom in nine of ten, but about one magnetic run in fifty ended in another state."}, "notes": ["A learned potential took the relaxation's first steps, and DFT finished it. No distortion of lower symmetry was looked for, except any that an order of spins or orbitals brings, so the crystal may be unstable against one.", "The hull is built from a list of measured and predicted phases of these elements, in the same method. Most of those were relaxed by a learned potential and then loosely by DFT, which in a few left the potential's cell as it was.", "In our tests the cohesive energies of 22 transition metals missed by 0.4 eV per atom on average, and a compound carries its elements' errors in proportion.", "The states at the Fermi level are averaged over about 0.1 eV.", "A label such as Zn1 counts that element's sites, in the structure's order.", "The formation energy is relative to double hcp La, fcc Rh and hcp Zn.", "Our list of phases has no other structure of this formula, so none was compared."], "structure": {"cell": {"a": 8.539, "c": 5.586}, "sites": [["La", "2a", 0, 0, 0], ["Rh", "8f", 0.25, 0.25, 0.25], ["Zn", "8i", 0.3458, 0, 0], ["Zn", "8j", 0.2715, 0.5, 0]], "relaxed_in": "r²SCAN", "before_relaxation": {"source": "a calculated one from the Alexandria database", "space_group": "I4/mmm", "cell": {"a": 8.657, "c": 5.623}, "sites": [["La", "2a", 0, 0, 0], ["Rh", "8f", 0.25, 0.25, 0.25], ["Zn", "8i", 0.3451, 0, 0], ["Zn", "8j", 0.2724, 0.5, 0]]}}, "values": {"formation_energy_eV_per_atom": -0.449, "energy_above_hull_meV_per_atom": 73, "cohesive_energy_eV_per_atom": 3.33, "band_gap_eV": 0.0, "states_at_fermi_level_per_eV_per_atom": 0.37, "unenhanced_sommerfeld_coefficient_mJ_per_K2_per_mol_of_atoms": 0.88, "density_g_per_cm3": 8.75, "volume_Å3_per_atom": 15.67, "magnetic_order": "none", "dimensions_of_bonding": 3, "is_polar": false, "nearest_neighbours_Å": {"Rh–Zn": 2.56, "Zn–Zn": 2.63, "La–Zn": 2.95}, "neighbours": {"La": "12 Zn (4 at 2.95 and 8 at 3.41 Å) and 8 Rh at 3.33 Å", "Rh": "8 Zn (4 at 2.56 and 4 at 2.68 Å), 2 Rh at 2.79 Å and 2 La at 3.33 Å [icosahedron]", "Zn1": "5 Zn (1 at 2.63, 2 at 2.67 and 2 at 2.97 Å), 4 Rh at 2.68 Å and 1 La at 2.95 Å", "Zn2": "4 Rh at 2.56 Å, 6 Zn (2 at 2.67, 2 at 2.76 and 2 at 2.97 Å) and 2 La at 3.41 Å"}, "lowest_mixture_of_other_formulas": [{"formula": "Rh2Zn5", "space_group": "Pbam", "share_of_atoms": 0.538, "formation_energy_eV_per_atom": -0.411, "structure_is_by_analogy": true}, {"formula": "LaRh2Zn3", "space_group": "P6/mmm", "share_of_atoms": 0.462, "formation_energy_eV_per_atom": -0.65, "structure_is_from": "our own calculations"}], "energy_above_that_mixture_meV_per_atom": 73}, "notes_on_the_results": {"notes": ["The relaxed crystal is itself among the listed phases, one from Alexandria.", "No lower state came from starting with parallel or opposed spins."]}, "run_times": {"relaxation_and_ground_state": ["The learned potential PET-MAD, first guess at the structure, which DFT may not use (13 atoms): 17 s on 4 vCPUs (Intel Xeon).", "r²SCAN single point, 8 runs (13 atoms): from 9 s (45 k-points, spin-polarised) to 21 s (160 k-points, spin-polarised, light settings) on 4 vCPUs (AMD EPYC), summing to 2.0 min.", "r²SCAN single point, 4 runs (spin-polarised, light settings): from 13 s (26 atoms, 80 k-points) to 28 s (26 atoms, 96 k-points) on 16 vCPUs (AMD EPYC), summing to 69 s.", "r²SCAN relaxation (13 atoms, 180 k-points, 6 steps): 12 s on 16 vCPUs (AMD EPYC).", "r²SCAN single point with band energies (13 atoms, 256 k-points, bands at 139 k-points): 11 s on 16 vCPUs (AMD EPYC).", "Together these used 34 vCPU-minutes."]}}